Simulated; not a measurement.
{"material": "Ge/GaAs₀.₁₂₅P₀.₅₆₂₅Sb₀.₃₁₂₅ on GaAs(110)", "family": "junctions between semiconductors of different families", "design": {"substrate": "GaAs", "face": "110", "first": "Ge", "second": "GaAs0.125P0.5625Sb0.3125"}, "junction": "Ge/GaAs₀.₁₂₅P₀.₅₆₂₅Sb₀.₃₁₂₅ on GaAs(110)", "substrate": "GaAs", "face": "110", "method": "VASP. Each layer is strained to the substrate's lattice and relaxed in r²SCAN+rVV10. Its band edges are HSE06's, plus the shift that spin–orbit coupling gives the valence edge in r²SCAN. A superlattice of the two, relaxed in r²SCAN, lines them up. An alloy's conduction edge is the centre of its lowest unfolded valley. Its valence edge comes from the centre of its cell's three top levels, split again by the standard three-band formula, with its parents' calculated splitting under this strain and the cell's own strength of spin–orbit coupling.", "check_against_measurements": {"summary": "Against 14 measured junctions between families, the barrier for holes missed by 0.38 eV on average and by up to 0.75. Ten have germanium or its tin alloy as one side, six of them from one laboratory, and all ten steps came out too large in size. Only two join a III–V to a II–VI, and both came out about 0.2 eV too small. The other two, with silicon and copper chloride, came out 0.6 eV too small, and silicon-rich layers were left out of these rules after that was seen. Ten were measured on (001), where the offset depends on the interface's make-up, and all were calculated on (110). Barriers for electrons missed by 0.34 on average, their changes were no better than predicting none, and the gaps weren't scored.", "properties": {"barrier for holes": {"bar": "missed, with values 0.38 eV off on average against a bar of 0.34, though its error in a change is 0.17 where predicting no change has 0.49", "least_change_taken_as_resolved": "0.65 eV"}}, "failed": {"barrier for electrons": "an error in a change of 0.34 eV, against a bar of 0.17 and 0.33 for predicting no change"}}, "limits": "The atoms are at rest and the interfaces abrupt. Each layer is taken as coherent and uniform, whether or not it could be grown so. This method's gaps are mostly too small, by up to about 0.3 eV in cubic III–V compounds, 0.5 in cubic II–VI ones and 0.9 in ZnO, so it can close a narrow gap that is really open. Real interfaces between families mix and dope each other, which is left out. Against the centre of the top levels in cells of 256 atoms, in r²SCAN without spin–orbit coupling, an alloy's valence edge was mostly within 0.04 eV, but up to 0.12 too low in alloys of very unlike anions, whose highest, partly localised level lay up to 0.18 above it. The small cell also mixes the valleys, so the conduction edge can lie 0.3 eV above the cell's lowest level, and is then uncertain by about 0.1.", "definition": "A barrier is the step in energy that a carrier meets in passing from the first layer into the second, as the mean of the superlattice's two interfaces. For electrons it is the second layer's conduction edge less the first's, and for holes the first layer's valence edge less the second's.", "barriers_eV": {"HSE06": {"electrons": 0.331, "holes": 0.419}, "HSE06 with spin–orbit coupling": {"electrons": 0.331, "holes": 0.391}}, "alignment_as_calculated": "of type I, with both carriers in the first layer, though its smaller barrier is near enough to zero for the method's error to change the type", "first_layer": {"material": "Ge", "cell": "four atoms", "unstrained_a_by_Vegards_law_A": 5.65, "mean_strain_in_plane_percent": 0.02, "strain_along_growth_axis_percent": 0.04, "mean_tensile_stress_in_plane_GPa": -0.0, "mean_bond_lengths_A": {"Ge–Ge": 2.447}, "band_gap_eV": {"HSE06": 0.806, "HSE06 with spin–orbit coupling": 0.711}, "HSE06_valleys_above_conduction_edge_eV": {"L": [0.0, 0.0, -0.0, -0.0], "Γ": [0.08], "Δ": [0.24, 0.24, 0.24], "X": [0.44, 0.44, 0.44]}, "r2SCAN_splitting_of_top_two_valence_bands_eV": 0.002, "structure_before_relaxing": {"cell_A": [[3.996, 0.0, 0.0], [0.0, 5.651, 0.0], [0.0, 0.0, 3.995]], "symbols": ["Ge", "Ge", "Ge", "Ge"], "positions_A": [[0.0, 0.0, 0.999], [0.0, 1.413, 2.996], [1.998, 2.826, 2.996], [1.998, 4.238, 0.999]]}, "structure_after_relaxing": {"cell_A": [[3.996, 0.0, 0.0], [0.0, 5.651, 0.0], [0.0, 0.0, 3.997]], "symbols": ["Ge", "Ge", "Ge", "Ge"], "positions_A": [[0.0, 0.0, 0.999], [-0.0, 1.413, 2.998], [1.998, 2.826, 2.998], [1.998, 4.238, 0.999]]}}, "second_layer": {"material": "GaAs0.125P0.5625Sb0.3125", "cell": "one special quasirandom structure of 32 atoms", "unstrained_a_by_Vegards_law_A": 5.673, "mean_strain_in_plane_percent": -0.39, "strain_along_growth_axis_percent": 0.18, "mean_tensile_stress_in_plane_GPa": -0.5, "mean_bond_lengths_A": {"Ga–As": 2.469, "Ga–P": 2.382, "Ga–Sb": 2.583}, "band_gap_eV": {"HSE06": 1.556, "HSE06 with spin–orbit coupling": 1.433}, "HSE06_valleys_above_conduction_edge_eV": {"L": [0.06, 0.06, 0.01, 0.0], "Δ": [0.12, 0.12, 0.01], "Γ": [0.04], "X": [0.21, 0.21, 0.05]}, "splitting_of_top_two_valence_bands_from_its_parents_under_this_strain_eV": 0.031, "small_cells_own_highest_level_above_the_valence_edge_eV": 0.075, "structure_before_relaxing": {"cell_A": [[7.992, 0.0, 0.0], [0.0, 11.302, 0.0], [0.0, 0.0, 8.042]], "symbols": ["Ga", "P", "Ga", "As", "Ga", "P", "Ga", "P", "Ga", "P", "Ga", "Sb", "Ga", "P", "Ga", "Sb", "Ga", "Sb", "Ga", "P", "Ga", "As", "Ga", "P", "Ga", "P", "Ga", "Sb", "Ga", "Sb", "Ga", "P"], "positions_A": [[0.0, 0.0, 1.005], [0.0, 1.413, 3.016], [1.998, 2.826, 3.016], [1.998, 4.238, 1.005], [0.0, 0.0, 5.026], [0.0, 1.413, 7.036], [1.998, 2.826, 7.036], [1.998, 4.238, 5.026], [0.0, 5.651, 1.005], [0.0, 7.064, 3.016], [1.998, 8.476, 3.016], [1.998, 9.889, 1.005], [0.0, 5.651, 5.026], [0.0, 7.064, 7.036], [1.998, 8.476, 7.036], [1.998, 9.889, 5.026], [3.996, 0.0, 1.005], [3.996, 1.413, 3.016], [5.994, 2.826, 3.016], [5.994, 4.238, 1.005], [3.996, 0.0, 5.026], [3.996, 1.413, 7.036], [5.994, 2.826, 7.036], [5.994, 4.238, 5.026], [3.996, 5.651, 1.005], [3.996, 7.064, 3.016], [5.994, 8.476, 3.016], [5.994, 9.889, 1.005], [3.996, 5.651, 5.026], [3.996, 7.064, 7.036], [5.994, 8.476, 7.036], [5.994, 9.889, 5.026]]}, "structure_after_relaxing": {"cell_A": [[7.992, 0.0, 0.0], [0.0, 11.302, 0.0], [0.0, 0.0, 8.037]], "symbols": ["Ga", "P", "Ga", "As", "Ga", "P", "Ga", "P", "Ga", "P", "Ga", "Sb", "Ga", "P", "Ga", "Sb", "Ga", "Sb", "Ga", "P", "Ga", "As", "Ga", "P", "Ga", "P", "Ga", "Sb", "Ga", "Sb", "Ga", "P"], "positions_A": [[-0.011, 0.286, 1.031], [-0.042, 1.527, 3.049], [1.843, 2.909, 3.086], [1.957, 4.246, 1.013], [-0.111, 0.14, 4.999], [-0.029, 1.516, 7.002], [1.945, 2.869, 6.957], [1.946, 4.256, 5.014], [-0.065, 5.678, 1.002], [-0.024, 6.961, 3.043], [2.0, 8.224, 3.031], [1.928, 9.877, 1.027], [-0.011, 5.621, 5.027], [-0.054, 6.942, 7.004], [1.808, 8.32, 7.042], [1.964, 9.871, 5.022], [3.99, 0.085, 0.879], [4.012, 1.487, 3.035], [6.123, 2.975, 3.018], [6.043, 4.246, 1.015], [4.162, -0.067, 5.106], [4.027, 1.515, 6.971], [6.046, 2.933, 7.024], [6.035, 4.251, 5.013], [4.067, 5.551, 1.139], [4.034, 6.948, 3.058], [6.013, 8.361, 3.141], [6.051, 9.883, 1.01], [3.995, 5.487, 4.92], [4.019, 6.993, 7.02], [6.159, 8.466, 6.891], [6.081, 9.872, 5.008]]}}, "superlattice_before_relaxing": {"cell_A": [[7.992, 0.0, 0.0], [0.0, 11.302, 0.0], [0.0, 0.0, 32.062]], "symbols": ["Ge", "Ge", "Ge", "Ge", "Ge", "Ge", "Ge", "Ge", "Ge", "Ge", "Ge", "Ge", "Ge", "Ge", "Ge", "Ge", "Ge", "Ge", "Ge", "Ge", "Ge", "Ge", "Ge", "Ge", "Ge", "Ge", "Ge", "Ge", "Ge", "Ge", "Ge", "Ge", "Ge", "Ge", "Ge", "Ge", "Ge", "Ge", "Ge", "Ge", "Ge", "Ge", "Ge", "Ge", "Ge", "Ge", "Ge", "Ge", "Ge", "Ge", "Ge", "Ge", "Ge", "Ge", "Ge", "Ge", "Ge", "Ge", "Ge", "Ge", "Ge", "Ge", "Ge", "Ge", "Ga", "P", "Ga", "As", "Ga", "P", "Ga", "P", "Ga", "P", "Ga", "Sb", "Ga", "P", "Ga", "Sb", "Ga", "Sb", "Ga", "P", "Ga", "As", "Ga", "P", "Ga", "P", "Ga", "Sb", "Ga", "Sb", "Ga", "P", "Ga", "P", "Ga", "As", "Ga", "P", "Ga", "P", "Ga", "P", "Ga", "Sb", "Ga", "P", "Ga", "Sb", "Ga", "Sb", "Ga", "P", "Ga", "As", "Ga", "P", "Ga", "P", "Ga", "Sb", "Ga", "Sb", "Ga", "P"], "positions_A": [[0.0, 0.0, 0.999], [0.0, 1.413, 2.998], [1.998, 2.826, 2.998], [1.998, 4.238, 0.999], [0.0, 0.0, 4.996], [0.0, 1.413, 6.994], [1.998, 2.826, 6.994], [1.998, 4.238, 4.996], [0.0, 0.0, 8.993], [0.0, 1.413, 10.991], [1.998, 2.826, 10.991], [1.998, 4.238, 8.993], [0.0, 0.0, 12.99], [0.0, 1.413, 14.988], [1.998, 2.826, 14.988], [1.998, 4.238, 12.99], [0.0, 5.651, 0.999], [0.0, 7.064, 2.998], [1.998, 8.477, 2.998], [1.998, 9.889, 0.999], [0.0, 5.651, 4.996], [0.0, 7.064, 6.994], [1.998, 8.477, 6.994], [1.998, 9.889, 4.996], [0.0, 5.651, 8.993], [0.0, 7.064, 10.991], [1.998, 8.477, 10.991], [1.998, 9.889, 8.993], [0.0, 5.651, 12.99], [0.0, 7.064, 14.988], [1.998, 8.477, 14.988], [1.998, 9.889, 12.99], [3.996, 0.0, 0.999], [3.996, 1.413, 2.998], [5.994, 2.826, 2.998], [5.994, 4.238, 0.999], [3.996, 0.0, 4.996], [3.996, 1.413, 6.994], [5.994, 2.826, 6.994], [5.994, 4.238, 4.996], [3.996, 0.0, 8.993], [3.996, 1.413, 10.991], [5.994, 2.826, 10.991], [5.994, 4.238, 8.993], [3.996, 0.0, 12.99], [3.996, 1.413, 14.988], [5.994, 2.826, 14.988], [5.994, 4.238, 12.99], [3.996, 5.651, 0.999], [3.996, 7.064, 2.998], [5.994, 8.477, 2.998], [5.994, 9.889, 0.999], [3.996, 5.651, 4.996], [3.996, 7.064, 6.994], [5.994, 8.477, 6.994], [5.994, 9.889, 4.996], [3.996, 5.651, 8.993], [3.996, 7.064, 10.991], [5.994, 8.477, 10.991], [5.994, 9.889, 8.993], [3.996, 5.651, 12.99], [3.996, 7.064, 14.988], [5.994, 8.477, 14.988], [5.994, 9.889, 12.99], [7.981, 0.286, 17.018], [7.949, 1.527, 19.037], [1.843, 2.909, 19.073], [1.957, 4.246, 17.001], [7.881, 0.14, 20.987], [7.963, 1.516, 22.989], [1.945, 2.869, 22.944], [1.946, 4.256, 21.002], [7.926, 5.678, 16.989], [7.967, 6.961, 19.03], [2.0, 8.224, 19.018], [1.928, 9.877, 17.015], [7.981, 5.621, 21.014], [7.938, 6.942, 22.992], [1.808, 8.32, 23.029], [1.964, 9.871, 21.009], [3.99, 0.085, 16.866], [4.012, 1.487, 19.022], [6.123, 2.975, 19.005], [6.043, 4.246, 17.002], [4.162, 11.235, 21.093], [4.027, 1.515, 22.959], [6.046, 2.933, 23.012], [6.035, 4.251, 21.001], [4.067, 5.551, 17.126], [4.034, 6.948, 19.046], [6.013, 8.361, 19.129], [6.051, 9.883, 16.997], [3.995, 5.487, 20.908], [4.019, 6.993, 23.008], [6.159, 8.466, 22.878], [6.081, 9.872, 20.995], [7.981, 0.286, 25.055], [7.949, 1.527, 27.074], [1.843, 2.909, 27.11], [1.957, 4.246, 25.038], [7.881, 0.14, 29.024], [7.963, 1.516, 31.027], [1.945, 2.869, 30.981], [1.946, 4.256, 29.039], [7.926, 5.678, 25.027], [7.967, 6.961, 27.067], [2.0, 8.224, 27.055], [1.928, 9.877, 25.052], [7.981, 5.621, 29.052], [7.938, 6.942, 31.029], [1.808, 8.32, 31.067], [1.964, 9.871, 29.046], [3.99, 0.085, 24.903], [4.012, 1.487, 27.06], [6.123, 2.975, 27.042], [6.043, 4.246, 25.04], [4.162, 11.235, 29.13], [4.027, 1.515, 30.996], [6.046, 2.933, 31.049], [6.035, 4.251, 29.038], [4.067, 5.551, 25.163], [4.034, 6.948, 27.083], [6.013, 8.361, 27.166], [6.051, 9.883, 25.034], [3.995, 5.487, 28.945], [4.019, 6.993, 31.045], [6.159, 8.466, 30.916], [6.081, 9.872, 29.032]]}, "superlattice_after_relaxing": {"cell_A": [[7.992, 0.0, 0.0], [0.0, 11.302, 0.0], [0.0, 0.0, 32.062]], "symbols": ["Ge", "Ge", "Ge", "Ge", "Ge", "Ge", "Ge", "Ge", "Ge", "Ge", "Ge", "Ge", "Ge", "Ge", "Ge", "Ge", "Ge", "Ge", "Ge", "Ge", "Ge", "Ge", "Ge", "Ge", "Ge", "Ge", "Ge", "Ge", "Ge", "Ge", "Ge", "Ge", "Ge", "Ge", "Ge", "Ge", "Ge", "Ge", "Ge", "Ge", "Ge", "Ge", "Ge", "Ge", "Ge", "Ge", "Ge", "Ge", "Ge", "Ge", "Ge", "Ge", "Ge", "Ge", "Ge", "Ge", "Ge", "Ge", "Ge", "Ge", "Ge", "Ge", "Ge", "Ge", "Ga", "P", "Ga", "As", "Ga", "P", "Ga", "P", "Ga", "P", "Ga", "Sb", "Ga", "P", "Ga", "Sb", "Ga", "Sb", "Ga", "P", "Ga", "As", "Ga", "P", "Ga", "P", "Ga", "Sb", "Ga", "Sb", "Ga", "P", "Ga", "P", "Ga", "As", "Ga", "P", "Ga", "P", "Ga", "P", "Ga", "Sb", "Ga", "P", "Ga", "Sb", "Ga", "Sb", "Ga", "P", "Ga", "As", "Ga", "P", "Ga", "P", "Ga", "Sb", "Ga", "Sb", "Ga", "P"], "positions_A": [[-0.004, 0.115, 0.946], [0.004, 1.499, 2.975], [1.988, 2.908, 2.975], [1.972, 4.223, 0.916], [0.0, 0.061, 4.965], [-0.002, 1.497, 6.964], [1.997, 2.914, 6.977], [2.002, 4.324, 4.973], [-0.001, 0.084, 8.972], [0.0, 1.475, 10.995], [1.999, 2.885, 10.988], [1.994, 4.315, 8.992], [-0.002, 0.1, 13.032], [0.001, 1.503, 15.065], [1.994, 2.913, 14.99], [2.002, 4.317, 12.976], [-0.013, 5.68, 0.974], [0.004, 7.155, 2.947], [1.992, 8.583, 3.002], [1.961, 9.95, 0.983], [-0.003, 5.729, 4.948], [-0.003, 7.133, 6.959], [1.995, 8.544, 6.991], [2.002, 9.959, 5.009], [-0.002, 5.734, 8.973], [-0.0, 7.153, 10.97], [1.996, 8.574, 10.964], [1.994, 9.971, 8.966], [-0.003, 5.703, 12.944], [-0.004, 7.03, 14.977], [1.987, 8.419, 14.826], [2.002, 9.984, 12.961], [3.997, 0.027, 0.988], [3.989, 1.487, 2.963], [6.0, 2.889, 2.995], [6.017, 4.221, 0.956], [3.993, 0.079, 4.968], [3.997, 1.501, 6.962], [5.993, 2.916, 6.988], [5.987, 4.321, 4.981], [3.995, 0.076, 8.95], [3.995, 1.475, 10.953], [5.992, 2.882, 11.001], [5.996, 4.314, 9.005], [3.998, 0.111, 12.976], [3.998, 1.511, 14.989], [6.001, 2.93, 15.028], [5.989, 4.314, 12.991], [4.003, 5.574, 1.103], [3.991, 7.149, 2.981], [5.998, 8.57, 2.952], [6.028, 9.955, 0.928], [3.996, 5.746, 4.988], [3.996, 7.138, 6.995], [5.994, 8.55, 6.971], [5.987, 9.958, 4.969], [3.996, 5.729, 8.995], [3.995, 7.156, 10.983], [5.995, 8.573, 10.966], [5.996, 9.971, 8.96], [3.997, 5.722, 12.964], [4.0, 7.038, 15.009], [6.004, 8.428, 14.85], [5.991, 9.985, 12.97], [7.99, 0.174, 17.101], [7.943, 1.455, 19.083], [1.854, 2.828, 19.101], [1.98, 4.253, 17.074], [7.876, 0.08, 21.027], [7.965, 1.439, 23.023], [1.946, 2.789, 22.967], [1.945, 4.176, 21.028], [7.937, 5.665, 17.016], [7.96, 6.876, 19.091], [2.002, 8.114, 19.013], [1.963, 9.787, 17.02], [7.982, 5.542, 21.06], [7.943, 6.878, 23.021], [1.811, 8.262, 23.02], [1.958, 9.807, 20.983], [3.989, 0.041, 16.887], [4.019, 1.411, 19.06], [6.111, 2.916, 19.009], [6.019, 4.25, 17.023], [4.161, 11.162, 21.129], [4.025, 1.432, 23.0], [6.045, 2.848, 23.024], [6.039, 4.17, 21.019], [4.06, 5.629, 17.023], [4.038, 6.864, 19.06], [6.005, 8.268, 19.174], [6.02, 9.806, 17.059], [3.998, 5.4, 20.915], [4.018, 6.924, 23.005], [6.158, 8.396, 22.905], [6.082, 9.805, 21.023], [7.984, 0.206, 25.075], [7.95, 1.463, 27.074], [1.844, 2.847, 27.109], [1.959, 4.175, 25.041], [7.879, 0.037, 28.987], [7.966, 1.396, 30.974], [1.943, 2.783, 30.979], [1.945, 4.18, 29.043], [7.929, 5.601, 25.044], [7.966, 6.877, 27.084], [2.0, 8.132, 27.073], [1.932, 9.797, 25.069], [7.988, 5.566, 29.083], [7.961, 6.969, 31.047], [1.827, 8.382, 31.219], [1.957, 9.774, 29.065], [3.992, 0.01, 24.952], [4.013, 1.422, 27.107], [6.122, 2.914, 27.034], [6.042, 4.175, 25.033], [4.159, 11.121, 29.146], [4.021, 1.391, 31.015], [6.046, 2.823, 31.009], [6.043, 4.178, 29.031], [4.067, 5.479, 25.159], [4.034, 6.861, 27.087], [6.012, 8.269, 27.188], [6.052, 9.805, 25.066], [3.997, 5.413, 28.961], [4.013, 7.012, 31.014], [6.154, 8.51, 31.044], [6.082, 9.775, 29.047]]}, "run_times": ["r²SCAN+rVV10 relaxation of a strained layer in VASP, 2 runs (4 to 32 atoms): 121 to 2,190 s each on 16 vCPUs (AMD EPYC).", "r²SCAN and HSE06 levels of a strained layer in VASP, 2 runs (4 to 32 atoms): 413 to 2,153 s each on 16 vCPUs (AMD EPYC).", "r²SCAN levels of a strained layer, without and with spin–orbit coupling, in VASP, 2 runs (4 to 32 atoms): 45 to 815 s each on 16 vCPUs (AMD EPYC).", "r²SCAN relaxation of the superlattice in VASP (128 atoms): 2,649 s on 60 vCPUs (AMD EPYC)."]}